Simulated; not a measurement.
{"formula": "GdBiF6", "space_group": "Amm2", "property": "Mössbauer parameters", "of": {"nucleus": "155Gd"}, "method": {"name": "r²SCAN", "program": "dft", "known_error": "In our tests its isomer shifts missed 17 measured ones by 0.02 mm/s on average, of a range of 0.7."}, "notes": ["The parameters are for atoms at rest. Velocities are for the γ ray of 86.5 keV. The coupling is eQVzz, for the ground level's tabulated quadrupole moment Q of +1270 mb (Stone, IAEA, INDC(NDS)-0833, 2021).", "The isomer shift is against a source in SmPd₃, from the density at the nucleus by a straight line that is fitted to the measured shifts of 17 sites. Thirteen of those sites are in closely related silicides, and none is in an oxide. In our tests on three metals, Vzz was 0.4 to 1.6 times the measured one.", "Spin–orbit coupling is left out, which can move the gradients at and beside Gd and Bi. In our tests it moved some heavy elements' by next to nothing, and Bi's in Bi₂Se₃ by over half.", "The gradients are those of the magnetic state, whose order, uneven filling of the orbitals or slight distortion can give a site a gradient or an asymmetry that the structure's symmetry forbids.", "The remaining notes are on the crystal's structure and ground state.", "Without spin–orbit coupling, the gap in r²SCAN of a compound of Pb, Bi or Po can be far wider than the real one, as it is in PbTe and Bi₂Te₃.", "With spin–orbit coupling a gap in r²SCAN is usually too narrow, so it needn't be nearer the real one than the gap without.", "r²SCAN can choose the wrong magnetic order, or give one to a crystal that really has none."], "caution": "The crystal's structure or ground state is in some doubt; see the notes after the results.", "values": {"sites": {"Gd": {"isomer_shift_mm_per_s": 0.64, "quadrupole_coupling_mm_per_s": 5.24, "Vzz_1e21_V_per_m2": 11.9, "asymmetry": 0.42, "Vzz_axis": "along c (towards a neighbouring F)"}}}, "structure": {"cell": {"a": 7.125, "b": 3.736, "c": 7.821}, "sites": [["Gd", "2a", 0, 0, 0], ["Bi", "2b", 0.5, 0, 0.5054], ["F", "2a", 0, 0, 0.2988], ["F", "2b", 0.5, 0, 0.215], ["F", "4c", 0.1765, 0, 0.5939], ["F", "4c", 0.3157, 0, 0.9122]], "relaxed_in": "r²SCAN", "starting_structure": "a calculated one, made by putting other elements into a structure from the Materials Project or the Crystallography Open Database and relaxing it with the learned potential PET-OMat"}, "ground_state": {"method": "r²SCAN", "program": "dft", "energy_above_hull_meV_per_atom": 22, "magnetic_order": "ferromagnetic", "kind_of_order_is_decided_in_this_method": false}, "notes_on_the_results": {"notes": ["No hyperfine field is given, since in our tests at Eu and Gd its contact part was 3 to 8 times the whole measured field.", "The remaining notes are on the crystal's structure and ground state.", "The magnetic order is undecided, since the lowest states are too close to rank with confidence."]}, "run_times": {"this_property": ["r²SCAN single point with electric field gradients (8 atoms, 384 k-points, spin-polarised): 1.8 min on 4 vCPUs (Intel Xeon)."]}}